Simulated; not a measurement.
{"formula": "CuGeO3", "space_group": "Pmma", "property": "magnetic ground state among collinear orders", "method": {"name": "r²SCAN+rVV10", "program": "our DFT code", "known_error": "On insulators without a U in our tests, it told rightly whether a magnet has a net moment or is an antiferromagnet in 124 of 135, missed measured ordered moments by 0.4 μB on average, and gave an order to 9 of 22 that really have none. Its competing phases and elements may have used any of our builds. Put on one zero, their energies agreed within 0.13 meV per atom in nine of ten, but about one magnetic run in fifty ended in another state."}, "notes": ["The moments are spins alone, and a site's is that within a sphere whose radius is about 0.4 of its atom's shortest bond.", "Without a U, the gap in r²SCAN+rVV10 of a compound with moments on an open d shell can be several times too narrow."], "caution": "Some of these results are doubtful; see the notes after them.", "structure": {"cell": {"a": 8.23, "b": 2.947, "c": 4.819}, "sites": [["Cu", "2a", 0, 0, 0], ["Ge", "2f", 0.25, 0.5, 0.4337], ["O", "2e", 0.25, 0, 0.6403], ["O", "4j", 0.0776, 0.5, 0.2222]], "relaxed_in": "r²SCAN+rVV10", "starting_structure": "a calculated one from the Materials Project"}, "values": {"magnetic_order": "antiferromagnetic", "kind_of_order_is_decided_in_this_method": true, "net_moment_μB_per_formula_unit": 0.0, "site_moments_μB": {"Cu": [0.69, -0.69]}, "list_of_orders": [{"order": "the ground state's order (spins opposed in all of the Cu–Cu pairs at 2.94 Å, all at 4.09 Å and none at 4.84 Å)", "energy_meV_per_magnetic_atom": -22}, {"order": "spins opposed in all of the Cu–Cu pairs at 2.94 Å, all at 4.09 Å and half at 4.84 Å", "energy_meV_per_magnetic_atom": -22}, {"order": "spins opposed in all of the Cu–Cu pairs at 2.94 Å, all at 4.09 Å and all at 4.84 Å", "energy_meV_per_magnetic_atom": -22}, {"order": "spins opposed in all of the Cu–Cu pairs at 2.94 Å, half at 4.09 Å and all at 4.84 Å", "energy_meV_per_magnetic_atom": -21}, {"order": "parallel spins", "energy_meV_per_magnetic_atom": 0}]}, "measured": ["Measurements find no magnetic order, by magnetic susceptibility, on a single crystal (with a spin-Peierls singlet ground state; Chen et al., Nature Communications, 2021)."], "ground_state": {"method": "r²SCAN+rVV10", "program": "our DFT code", "energy_above_hull_meV_per_atom": 61}, "notes_on_the_results": {"notes": ["By their coarse meshes of k-points, the list's energies can be several meV off.", "The crystal's relaxation began in space group Pbam with 80 atoms in the primitive cell, and ended within 0.03 Å of the higher symmetry of space group Pmma.", "An estimate puts this formula's other structure higher. It rests on a stored DFT result in VASP's r²SCAN+rVV10, shifted by a fit to the scale of our DFT code's r²SCAN+rVV10. Only the shift depends on a structure that a learned potential relaxed.", "Spins are opposed in all of the Cu–Cu pairs at 2.95 Å and in all at 4.11 Å. The spins form alternating (210) layers, 2.4 Å apart.", "This is the lowest state found from 56 collinear starts. The list's distances and energies, per Cu, are from rougher runs with fewer k-points, on the structure relaxed from parallel spins. With the two compared states relaxed and with the full k-points, this state lies 24 meV per Cu below parallel spins. The list leaves out further states, from −21 up."]}}